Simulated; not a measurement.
{"formula": "TiFeRuSi", "space_group": "F-43m", "property": "point defect", "of": {"defect": "In on Si's site"}, "method": {"name": "r²SCAN supercell at one k-point, searched from several starting structures in PBEsol, corrected for its size, and set against HSE06's band edges", "program": "VASP 6.6.1, with our DFT code for the band edges and the permittivity, and pydefect 0.10.1 for the correction", "known_error": "Twenty-four acceptors' levels were 0.26 eV from measured ones on average, and mostly too deep; formation energies were 0.5 eV off for Schottky and Frenkel pairs, nearly all in halides, and a like calculation of neutral oxygen vacancies was 0.8 eV off."}, "notes": ["Charges from +1 to −1 were calculated, in a supercell of 64 atoms whose images lie 10.1 Å apart. There, at one mean-value k-point, away from Γ, VASP relaxed seven defect structures with PBEsol, and then, with r²SCAN, the best at each charge that the defect held. A relaxation stops, often at its first step in the second functional, once it is predicted to gain under 4 meV more in the first or 8 meV in the second, and that gain is counted. One that runs out of steps may have up to 50 meV left. The size correction (after Kumagai and Oba) uses a static permittivity of 52.", "This method can miss carriers that trap themselves on low-spin Co in its oxides, so it may miss one on Fe and Ru here, and a shallow level may in truth be deep.", "Only the nearest neighbours are listed, so longer bonds may be left out. HSE06 may make the gap of a non-magnetic compound of Fe far too wide, as it does pyrite's by over 1 eV, so levels may lie nearer one edge or both than is given. The edges' error also passes into the formation energies of charged states, and of those with a shallow or localised carrier.", "The remaining notes are on the crystal's structure and ground state.", "r²SCAN puts the magnetic metals Cr, Fe and Co too low in energy beside many of their compounds, so one that has been made can seem unstable, most of all where that element is among its competing phases.", "In an intermetallic compound, boride, carbide or silicide of a transition metal, the gap in r²SCAN can be too wide as well as too narrow."], "caution": "Some of these results are doubtful; see the notes after them.", "values": {"host_band_gap_eV": 1.37, "stable_charges": [0, -1], "transition_levels": [{"charges": "0/-1", "above_valence_band_eV": 0.0, "below_conduction_band_eV": 1.37, "kind": "shallow acceptor"}], "formation_energy_with_fermi_level_at_valence_band_top_eV": {"0": 1.77, "-1": 1.78}, "formation_energy_with_fermi_level_in_mid_gap_eV": 1.09, "growth_for_these_energies": {"favours_the_defect": "most", "chemical_potentials_from_elements_at_0_K_eV": {"In": -0.03, "Si": -1.29}, "in_equilibrium_with": ["the phases into which the crystal would decompose, in its place", "elemental Fe", "solid Fe₂TiSi from the Materials Project", "solid Ru₂TiSi from the Materials Project", "solid RuIn₃ from the Materials Project", "solid Ti₂Fe₃Si (structure by analogy)"]}}, "structure": {"cell": {"a": 5.821}, "sites": [["Ti", "4a", 0, 0, 0], ["Fe", "4c", 0.25, 0.25, 0.25], ["Ru", "4d", 0.75, 0.75, 0.75], ["Si", "4b", 0.5, 0.5, 0.5]], "relaxed_in": "r²SCAN", "starting_structure": "a calculated one from the Open Quantum Materials Database"}, "ground_state": {"method": "r²SCAN", "program": "our DFT code", "energy_above_hull_meV_per_atom": 39, "magnetic_order": "none"}, "notes_on_the_results": {"notes": ["Aligned by the mean electrostatic potential, HSE06's valence-band top lies 0.40 eV below r²SCAN's, and its conduction-band bottom 0.37 eV above r²SCAN's, whose gap is 0.61 eV with the supercell's settings. Unless it is said below, a deep level stays put while those edges move, so its depth changes by that edge's shift.", "The level (0/−1) is shallow: no deeper state of its hole was found by a search that began in PBEsol, and a hydrogen-like model with a calculated band mass of 0.43 free-electron masses binds it by under 0.01 eV.", "At a charge of −1, it has 4 Fe at 2.60 Å, 4 Ru at 2.61 Å and 6 Ti at 2.93 Å, where Si had 4 Fe at 2.52 Å, 4 Ru at 2.52 Å and 6 Ti at 2.91 Å.", "These energies put the crystal 39 meV per atom above its competing phases of other formulas, so it is taken as level with them, which narrows the chemical potentials' range or fixes them."]}, "run_times": {"this_property": ["Our DFT code, r²SCAN single point (4 atoms, 6×6×6 k-mesh): 5 s on 4 vCPUs (AMD EPYC).", "Our DFT code, HSE06 single point with band energies (4 atoms, 7×7×7 k-mesh, bands at 2 k-points): 20 s on 16 vCPUs (AMD EPYC).", "Our DFT code, r²SCAN single point with band energies (4 atoms, 7×7×7 k-mesh, bands at 4 k-points): 5 s on 4 vCPUs (AMD EPYC).", "Our DFT code, r²SCAN DFPT Γ-point phonons, permittivity and Born charges with their ground state (4 atoms, 9×9×9 k-mesh, further k-points of its own for the field's response): 31 s on 4 vCPUs (AMD EPYC).", "pydefect, finite-size charge corrections, 6 runs: 2 to 3 s each on 4 vCPUs (AMD EPYC), summing to 17 s.", "Its runs, timed or not, include those on the perfect crystal, and any on an element, but not those behind its hull of competing phases."]}}